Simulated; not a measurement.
{"formula": "Co(ClO4)2", "space_group": "R-3", "property": "orbital make-up of the electronic states", "method": {"name": "r²SCAN+rVV10, with Löwdin's projections of the states", "program": "our DFT code", "known_error": "In our tests on 61 crystals, our DFT code and VASP agreed within 0.05 eV on a centre and 1 point on a share nine times in ten, but another choice of orbitals often changes a share by 10 to 60% of itself, and typically moves a centre by 0.1 eV, or by 0.3 for an early metal's d and 0.7 for a metal's p."}, "notes": ["Our DFT code projects the states on free atoms' orbitals, made orthogonal by Löwdin's method, and our own script averages over energy, so counts and shares are approximate.", "A shell's centre is the mean energy of the middle 80% of its filled states, over all its element's atoms, and its marks are the means around their 10% and 90% points. Its count includes its share of the bonds, so a formally empty shell has one too.", "What a shell has below the lowest energy that is counted, as in the 2s bands of N, O and F, is left out, so its count can be short.", "Energies are from the valence-band top, and states are counted down to −12 eV. A shell may have gaps between its marks, so its centre is a mean and needn't be a level. Weight in a distant band can pull a mark far out, and the centre too.", "The shares of the highest filled and the lowest empty state are means over any states that are degenerate with them. Those within 0.3 eV can differ, since a flatter band nearby can outweigh that state.", "The rest of the states lies in shells that aren't named, such as most elements' outer s, or in no orbital, as between the atoms. Most metals' empty p shells aren't projected on, so their neighbours' counts and shares take in part of that weight.", "The remaining notes are on the crystal's structure and ground state.", "Without a U, the gap in r²SCAN+rVV10 of a compound with moments on an open d shell can be several times too narrow.", "r²SCAN+rVV10 can choose the wrong magnetic order, or give one to a crystal that really has none."], "caution": "The crystal's structure or ground state is in some doubt; see the notes after the results.", "values": {"filled_shells": {"Co 3d": {"electrons_per_atom": 7.2, "centre_eV": -1.89, "lower_mark_eV": -5.0, "upper_mark_eV": -0.1}, "Cl 3p": {"electrons_per_atom": 1.4, "centre_eV": -8.92, "lower_mark_eV": -9.7, "upper_mark_eV": -5.8}, "O 2p": {"electrons_per_atom": 4.6, "centre_eV": -4.33, "lower_mark_eV": -9.1, "upper_mark_eV": -1.7}}, "shares_within_0.3_eV_of_the_valence_band_top_percent": {"Co 3d": 89, "O 2p": 9, "the rest": 1}, "shares_within_0.3_eV_of_the_conduction_band_bottom_percent": {"Co 3d": 93, "O 2p": 6, "Cl 3p": 1, "the rest": 1}, "shares_of_the_highest_filled_state_percent": {"Co 3d": 86, "O 2p": 12, "the rest": 1}, "shares_of_the_lowest_empty_state_percent": {"Co 3d": 93, "O 2p": 4, "Cl 3p": 1, "the rest": 1}, "other_spins_edge_below_the_valence_band_top_eV": 0.72, "other_spins_edge_above_the_conduction_band_bottom_eV": 2.9, "top_and_bottom_have_opposite_spins": false}, "structure": {"cell": {"a": 4.782, "c": 20.87}, "sites": [["Co", "3a", 0, 0, 0], ["Cl", "6c", 0, 0, 0.2506], ["O", "6c", 0, 0, 0.1832], ["O", "18f", 0.0122, 0.2928, 0.7247]], "relaxed_in": "r²SCAN+rVV10", "starting_structure": "a calculated one from the Materials Project"}, "ground_state": {"method": "r²SCAN+rVV10", "program": "our DFT code", "energy_above_hull_meV_per_atom": 195, "magnetic_order": "ferromagnetic", "kind_of_order_is_decided_in_this_method": false}, "notes_on_the_results": {"notes": ["The remaining notes are on the crystal's structure and ground state.", "The magnetic order is undecided, since the lowest states are too close to rank with confidence."]}, "run_times": {"this_property": ["Our DFT code, r²SCAN+rVV10 single point with density of states (11 atoms, 6×6×6 k-mesh, 14×14×14 k-mesh for the density of states, spin-polarised): 51 s on 16 vCPUs (AMD EPYC)."]}}